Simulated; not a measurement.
{"formula": "Cu3VS4", "space_group": "P-43m", "property": "point defect", "of": {"defect": "interstitial S"}, "method": {"name": "HSE06 supercell at one k-point, with the atoms held where r²SCAN left them after a search in PBEsol, and corrected for its size", "program": "VASP 6.6.1, with our DFT code for the band gap and the permittivities, and pydefect 0.10.1 for the correction", "known_error": "This sort of defect wasn't checked systematically, but donors' levels deeper than 0.1 eV were 0.3 eV from measured ones on average, and anion vacancies' 0.5 eV."}, "notes": ["Each charge's spin was chosen in PBEsol, at a k-point that splits degenerate levels, so a higher one may be the true one. Only its likeliest places were calculated, so a lower one may have been missed. Only the nearest neighbours are listed, so longer bonds may be left out.", "The remaining notes are on the crystal's structure and ground state.", "r²SCAN puts Cu's and Ag's filled d levels too high, so such a compound's gap is typically 0.6 to 1.1 eV too narrow, and can close."], "caution": "Some of these results are doubtful; see the notes after them.", "structure": {"cell": {"a": 5.375}, "sites": [["Cu", "3c", 0, 0.5, 0.5], ["V", "1b", 0.5, 0.5, 0.5], ["S", "4e", 0.2632, 0.2632, 0.2632]], "relaxed_in": "r²SCAN", "starting_structure": "a measured one from the Crystallography Open Database"}, "values": {"host_band_gap_eV": 2.04, "stable_charges": [1, 0, -1], "transition_levels": [{"charges": "+1/0", "above_valence_band_eV": 0.09, "below_conduction_band_eV": 1.95}, {"charges": "0/-1", "above_valence_band_eV": 1.25, "below_conduction_band_eV": 0.79}]}, "ground_state": {"method": "r²SCAN", "program": "our DFT code", "energy_above_hull_meV_per_atom": 0, "magnetic_order": "none"}, "notes_on_the_results": {"notes": ["Charges from +2 to −2 were calculated, in a supercell of 64 atoms whose images lie 10.8 Å apart. There, at one mean-value k-point, away from Γ, VASP relaxed 17 defect structures with PBEsol, and then, with r²SCAN, the best at each charge that the defect held. A relaxation stops, often at its first step in the second functional, once it is predicted to gain under 4 meV more in the first or 8 meV in the second, and that gain is counted. One that runs out of steps may have up to 50 meV left. The size correction (after Kumagai and Oba) uses a static permittivity of 7.2.", "VASP then ran HSE06 on four of the defect's structures and on the perfect cell, with the atoms held. Those are the states that were stable in r²SCAN or might become so, and the hybrid hasn't tested any other charge. The valence-band top is the perfect cell's highest level, moved by r²SCAN's step from its k-point to the true top, and the gap of 2.0 eV is HSE06's by our DFT code.", "As the Fermi level rises through the gap, the defect's charge goes from +1 to 0, then −1. (+1/0) lies 0.09 eV above the valence-band top and 1.95 eV below the conduction-band bottom. (0/−1) lies 1.25 eV above the valence-band top and 0.79 eV below the conduction-band bottom.", "Counting from the valence-band top, the study from r²SCAN's energies, in the same gap, has (+1/0) at 0.35 eV; (0/−1) at 1.64 eV.", "At a charge of −1, with one unpaired electron and 82% of the atoms' spin on one V, it has 1 S at 2.01 Å and 1 Cu at 2.23 Å, and one S atom has moved 1.0 Å away from it. At a charge of 0, it has 1 S at 2.00 Å and 1 Cu at 2.20 Å, and one S atom has moved 0.9 Å away from it. At a charge of +1, with one unpaired electron and 55% of the atoms' spin on two S, one Cu and one V, it has 1 S at 2.04 Å, 2 Cu at 2.25 to 2.37 Å and 1 V at 2.42 Å, and one S atom has moved 1.1 Å away from it.", "At a charge of +1, HSE06 leaves a force of 0.7 eV/Å, net of any in the perfect cell, on an atom, so that state might gain up to some tenths of an eV by relaxing.", "The level (+1/0) lies so near the valence-band top that the charge +1 may not be stable."]}, "run_times": {"this_property": ["Our DFT code, r²SCAN single point (8 atoms, 54 k-points): 7 s on 4 vCPUs (AMD EPYC).", "Our DFT code, HSE06 single point with band energies (8 atoms, 5×5×5 k-mesh, bands at 4 k-points): 64 s on 16 vCPUs (AMD EPYC).", "Our DFT code, r²SCAN single point with band energies (8 atoms, 128 k-points, bands at 4 k-points): 7 s on 4 vCPUs (AMD EPYC).", "Our DFT code, r²SCAN DFPT Γ-point phonons, permittivity and Born charges with their ground state (8 atoms, 5×5×5 k-mesh, further k-points of its own for the field's response): 19 s on 16 vCPUs (AMD EPYC).", "pydefect, finite-size charge corrections, 19 runs: 2 to 4 s each on 4 vCPUs, summing to 46 s.", "Its runs, timed or not, include those on the perfect crystal, and the semilocal search for the defect's structures."]}}